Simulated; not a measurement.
{"material": "amorphous Hf₈₂Si₁₈ oxide", "nominal_atomic_percent": {"Hf": 27.33, "O": 66.67, "Si": 6.0}, "how_its_cells_were_made": "The learned potential PET-MAD-S 1.6 cooled 6 melts of about 100 atoms (starting temperature 3900 to 4400 K) at 87 to 98 K/ps, with its pressure corrected to DFT's, to 45% of their starting temperature, and then to 300 K in a few ps. VASP, in r²SCAN+rVV10 without spin, then relaxed each glass's atoms and volume at 0 K. Springs kept the hot anions from pairing. So fast a quench leaves more disorder than a real glass has, and the composition may really crystallise or unmix.", "cell": "Number 4 of 6. One cell's values scatter about the glass's.", "atoms_in_the_cell": {"Hf": 27, "O": 66, "Si": 6}, "structure": {"method": "A learned potential's quench, last relaxed in r²SCAN+rVV10 by our DFT code.", "cubic_cell_side_angstrom": 10.485, "positions_angstrom": {"Hf": [[3.21, 0.0, 7.66], [8.19, 10.25, 0.58], [8.19, 2.53, 3.04], [1.55, 7.86, 7.23], [8.49, 9.63, 3.76], [0.78, 5.13, 8.78], [0.45, 1.09, 2.06], [8.2, 6.6, 10.16], [4.09, 5.93, 6.62], [5.42, 8.81, 6.11], [2.04, 0.45, 4.67], [0.8, 4.29, 1.47], [5.19, 5.49, 0.22], [2.7, 6.81, 3.33], [2.8, 7.56, 10.31], [5.79, 2.25, 0.7], [8.87, 8.78, 7.24], [5.44, 2.99, 7.54], [8.15, 1.71, 6.45], [4.12, 3.91, 3.53], [10.48, 0.49, 8.66], [8.53, 3.38, 9.37], [9.98, 6.71, 4.77], [7.44, 5.68, 7.1], [2.82, 2.65, 9.88], [5.54, 8.17, 2.36], [5.55, 0.85, 4.28]], "O": [[0.07, 9.02, 8.26], [3.72, 3.73, 6.44], [9.48, 0.21, 6.69], [6.5, 6.71, 3.3], [7.82, 4.46, 2.8], [3.64, 5.62, 4.66], [7.14, 4.83, 10.13], [8.12, 5.61, 5.16], [2.63, 8.85, 8.75], [1.87, 0.91, 9.05], [3.64, 7.89, 6.6], [7.05, 9.93, 6.92], [0.21, 10.36, 3.84], [7.76, 0.96, 4.48], [9.21, 2.9, 4.92], [8.19, 9.94, 9.01], [9.64, 7.78, 3.0], [1.16, 2.28, 3.93], [1.68, 2.43, 1.07], [7.6, 3.64, 7.34], [4.11, 6.44, 9.35], [6.06, 2.0, 5.92], [7.72, 7.36, 8.33], [6.48, 7.12, 0.54], [2.14, 4.7, 10.37], [1.39, 7.5, 1.61], [5.87, 4.36, 4.5], [4.94, 10.29, 2.54], [6.3, 0.19, 10.32], [10.11, 6.97, 6.78], [1.83, 3.4, 8.24], [10.3, 3.76, 10.14], [4.03, 8.15, 3.72], [6.84, 1.59, 8.32], [6.02, 6.92, 6.21], [1.37, 7.31, 4.77], [5.11, 9.74, 8.16], [1.06, 6.96, 9.37], [9.52, 2.18, 8.1], [7.39, 9.18, 2.08], [7.81, 2.23, 0.47], [3.82, 1.99, 3.98], [9.14, 5.3, 8.6], [6.37, 9.35, 4.38], [9.97, 2.9, 2.19], [1.75, 9.7, 6.29], [8.9, 0.64, 2.3], [8.76, 8.35, 5.26], [2.14, 1.59, 6.37], [10.18, 0.44, 0.18], [6.26, 2.01, 2.65], [0.07, 4.91, 3.76], [5.6, 5.02, 7.67], [9.3, 8.3, 0.47], [9.84, 5.93, 1.03], [2.16, 5.86, 7.32], [4.05, 1.74, 8.28], [2.32, 0.14, 2.46], [4.99, 4.0, 1.71], [2.45, 4.77, 2.63], [3.96, 1.32, 0.66], [4.07, 6.69, 1.53], [3.73, 9.12, 0.74], [0.98, 3.91, 5.93], [4.15, 10.41, 5.6], [4.84, 3.49, 9.78]], "Si": [[7.03, 5.33, 3.91], [6.57, 10.44, 8.6], [3.67, 10.48, 1.58], [2.22, 3.16, 6.69], [10.24, 7.45, 1.52], [0.23, 3.48, 4.55]]}}, "density": {"method": "The volume that VASP's r²SCAN+rVV10 gave after the learned potential's quench.", "known_error": "It was 4% from the measured density (root mean square) in 45 oxide glasses and dense films.", "g_per_cm3": 8.71}, "thermal_conductivity": {"method": "Calculated by the harmonic theory of Allen and Feldman, in r²SCAN+rVV10 without spin, by our plane-wave PAW DFT code. That relaxed the cell's atoms again at its volume, to 0.003 eV/Å, and found its force constants by perturbation theory, at 500 eV and Γ. They were interpolated to 4×4×4 wavevectors, with the long-ranged forces of the Born charges. A mode's diffusivity sums its couplings to the others by the heat flux, and we gave that sum's delta function a Gaussian's standard deviation of 1.2 meV, which is four spacings of the lower half of the modes. The modes have Bose–Einstein statistics, and the structure is frozen at every temperature. Anharmonicity, the long free paths of sound waves, any electrons' heat and a film's interfaces are left out.", "known_error": "It usually reads low, and it failed its check on films. For about 55 bulk oxide glasses at room temperature, it gave a median 0.8 of the measured value, and 0.65 to 1.1 for eight in ten. About a quarter of those were measured as diffusivities, which we multiplied by our own heat capacities. For 19 oxide and nitride films the median was 0.8 too, but that range was 0.5 to 1.6, and it predicted the changes between one laboratory's films no better than assuming none. In–Zn and In–Ga–Zn oxides read 0.45 to 0.75, and no oxide of Hf or Zr could be checked. Other temperatures are nearly unchecked, and the cold values can be much lower still, as Si₃N₄'s was at 100 K.", "at_300_k_w_per_m_k": 0.824, "along_x_y_and_z_at_300_k_w_per_m_k": [0.828, 0.848, 0.796], "by_temperature_w_per_m_k": {"100 K": 0.389, "150 K": 0.546, "200 K": 0.667, "250 K": 0.758, "300 K": 0.824, "400 K": 0.908, "500 K": 0.956, "600 K": 0.985}}, "dielectric_response": {"method": "Perturbation theory in r²SCAN+rVV10 by our DFT code, on a shifted 2×2×2 mesh, with the ions' part from the harmonic modes at Γ. One soft mode can dominate that part in a cell.", "known_error": "These weren't themselves checked against measurements. In 356 oxide cells both constants were a median 2% above those of a method in VASP, whose static constant erred by about 25% against measured oxides. That one was 1.6 to 1.8 times too high for five of nine films with much La or Zr, and only 0.4 to 0.6 of the four highest measured constants, those of Nb₂O₅, SrTa₂O₆, LaLuO₃ and a bismuth borate.", "electronic_dielectric_constant": 4.19, "static_dielectric_constant": 16.7, "mean_born_charges_e": {"Hf": 4.97, "O": -2.36, "Si": 3.6}}, "run_times": ["r²SCAN+rVV10 relaxation, perturbation theory with a field and Allen–Feldman sums in our DFT code (99 atoms): 813 s on 16 vCPUs (AMD EPYC)."]}